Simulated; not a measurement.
{"formula": "Ca4Ir6O19", "space_group": "I23", "property": "band gap", "method": {"name": "HSE06, without phonons or spin–orbit coupling", "program": "dft", "known_error": "In our tests HSE06 left no gap in two magnets that are measured to have one of about 1 eV or more."}, "notes": ["The calculation keeps the crystal's symmetry, so it could miss a gap that needs orbitals or charges to order, or atoms to pair.", "Spin–orbit coupling, which is left out, can open a gap in a partly filled 4d or 5d shell.", "An atomic sphere holds only a third to three quarters of a 4d or 5d ion's spin.", "The remaining notes are on the crystal's structure and ground state.", "Without a U, r²SCAN can turn an insulating oxide or halide with moments into a metal.", "The magnetic orders were compared without spin–orbit coupling, which is strong on Ir, and can change which is lowest.", "r²SCAN can give a metal moments that are too large, or that the real one lacks, and can choose the wrong order."], "caution": "The crystal's structure or ground state is in some doubt; see the notes after the results.", "values": {"band_gap_eV": 0.0, "sizes_of_the_largest_moments_within_atomic_spheres_μB": {"Ir": 0.72, "O": 0.23}}, "structure": {"cell": {"a": 9.075}, "sites": [["Ca", "8c", 0.1429, 0.1429, 0.1429], ["Ir", "12e", 0.1645, 0.5, 0], ["O", "2a", 0, 0, 0], ["O", "12d", 0.3574, 0, 0], ["O", "24f", 0.0052, 0.2862, 0.3263]], "relaxed_in": "r²SCAN", "starting_structure": "a calculated one from the Alexandria database"}, "ground_state": {"method": "r²SCAN", "program": "dft", "energy_above_hull_meV_per_atom": 36, "band_gap_eV": 0.0, "band_gap_with_spin_orbit_eV": 0.0, "magnetic_order": "antiferromagnetic"}, "notes_on_the_results": {"notes": ["The bands touch, cross or nearly do, so any gap is under 0.05 eV.", "The band edges aren't followed once the gap has closed, so how far the bands overlap or have crossed is unknown.", "The remaining notes are on the crystal's structure and ground state.", "Spin–orbit coupling takes the ground state's density of states at the Fermi level from 0.19 to 0.33 per eV per atom.", "By the formula's charges, its Ir has four 5d electrons, and in an octahedron spin–orbit coupling usually leaves such an ion with no moment (J = 0). So the real crystal may well have no moments on Ir, and no order of them. In our tests K₂OsBr₆ and Ba₂YIrO₆ kept their moments even with the coupling, though both are really non-magnetic (Warzanowski et al., doi:10.1103/PhysRevB.108.125120, 2023; and Hammerath et al., arXiv:1707.06027, 2017).", "Spin–orbit coupling takes the ground state's largest spin moment from 0.63 to 0.40 μB."]}, "run_times": {"this_property": ["HSE06 single point with band energies, 2 runs (58 atoms, 2×2×2 k-mesh, spin-polarised): 60 s (bands at 1 k-point) and 3.2 min (bands at 7 k-points) on 32 vCPUs (AMD EPYC).", "PBEsol+U single point, 4 runs (58 atoms, 4 k-points, spin-polarised): 11 to 28 s each on 4 vCPUs (AMD EPYC), summing to 72 s.", "PBEsol+U search for the lowest filling of the orbitals (58 atoms, 4 k-points, spin-polarised, light settings): 8.2 min on 4 vCPUs (AMD EPYC).", "HSE06 single point with band energies (58 atoms, 2×2×2 k-mesh, bands at 1 k-point, spin-polarised): 7.2 min on 32 vCPUs (AMD EPYC).", "Together these used 6.7 vCPU-hours."]}}